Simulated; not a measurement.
{"formula": "LaCoRhP2", "space_group": "I-4m2", "property": "plasma frequency and Fermi velocity", "method": {"name": "r²SCAN", "program": "The DFT code and BoltzTraP2 26.3.1", "known_error": "In our tests on 28 metals, its plasma frequencies missed the measured ones by 13% in the median and were mostly too high, most of all in the magnets Fe and FeSn, at 1.7 and 2.6 times the measured."}, "notes": ["BoltzTraP2 interpolated the bands from 538 irreducible k-points. The sums over the Fermi surface are at 300 K, without spin–orbit coupling. The plasma frequency is Drude's, unscreened. All electrons are taken to have one mean free path λ, which isn't calculated. Correlations that make electrons heavier are left out.", "These are the figures of the magnetic order that is given, and can change much with that order.", "The remaining notes are on the crystal's structure and ground state.", "r²SCAN puts the magnetic metals Cr, Fe and Co too low in energy beside many of their compounds, so one that has been made can seem unstable, most of all where that element is among its competing phases.", "r²SCAN can give a metal moments that are too large, or that the real one lacks, and can choose the wrong order."], "values": {"plasma_frequency_eV": 3.4, "rms_fermi_velocity_1e5_m_per_s": 3.98, "resistivity_times_mean_free_path_1e-16_ohm_m2": 18.4, "lowest_plasma_frequency_eV": 3.39, "highest_plasma_frequency_eV": 3.43, "resistivity_times_mean_free_path_along_best_axis_1e-16_ohm_m2": 16.9, "resistivity_times_mean_free_path_along_worst_axis_1e-16_ohm_m2": 19.2}, "structure": {"cell": {"a": 3.907, "c": 11.217}, "sites": [["La", "2a", 0, 0, 0], ["Co", "2c", 0, 0.5, 0.25], ["Rh", "2d", 0, 0.5, 0.75], ["P", "4e", 0, 0, 0.357]], "relaxed_in": "r²SCAN", "starting_structure": "a calculated one from the Alexandria database"}, "ground_state": {"method": "r²SCAN", "program": "dft", "energy_above_hull_meV_per_atom": 43, "magnetic_order": "antiferromagnetic"}, "notes_on_the_results": {"notes": ["The plasma frequency is 3.39 eV in the ab plane and 3.43 along c, with a root mean square of 3.40. On their own k-mesh, these sums have 0.48 states per eV and atom at the Fermi level.", "The resistivity times λ is 19.2 × 10⁻¹⁶ Ω m² in the ab plane and 16.9 along c, with a harmonic mean of 18.4."]}, "run_times": {"this_property": ["r²SCAN single point with band energies, 5 runs (10 atoms, 640 k-points, spin-polarised): from 17 s (bands at 83 k-points) to 52 s (bands at 538 k-points) on 16 vCPUs (AMD EPYC), summing to 3.1 min.", "BoltzTraP2, band interpolation and Boltzmann transport, 3 runs (10 atoms, 10 bands): from 5 s (207 irreducible k-points) to 7 s (538 irreducible k-points) on 4 vCPUs (Intel Xeon), summing to 18 s.", "Together these used 50 vCPU-minutes."]}}